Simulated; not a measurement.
{"formula": "NiPdP", "space_group": "P4/nmm", "property": "electric field gradients and quadrupole couplings", "method": {"name": "r²SCAN", "program": "our DFT code", "known_error": "In our tests on 74 crystals, 83 quadrupole couplings of various elements lay typically 10% from the measured ones, and within 25% four times in five, though small ones can be far off."}, "notes": ["The gradients are for atoms at rest. Vzz is the tensor's principal value of largest size. A coupling is the size of eQVzz/h, for the isotope's tabulated quadrupole moment Q (Stone, IAEA, INDC(NDS)-0833, 2021).", "The gradient at Ni is less sure than the known error says. In our repeats of gradients over 0.3 × 10²¹ V/m² that passed our other checks, our DFT code's and VASP's sizes differed by over a quarter at 17 of 48 sites of Ni and 12 of 44 of Ir, against 4% of all others."], "caution": "Some of these results are doubtful; see the notes after them.", "values": {"sites": {"Ni": {"Vzz_1e21_V_per_m2": 0.42, "asymmetry": 0.0, "Vzz_axis": "along c", "isotope": "61Ni", "quadrupole_coupling_size_MHz": 1.66, "highest_NQR_line_MHz": 0.831}, "Pd": {"Vzz_1e21_V_per_m2": null}, "P": {"Vzz_1e21_V_per_m2": -2.08, "asymmetry": 0.0}}}, "structure": {"origin_choice": 2, "cell": {"a": 3.633, "c": 5.833}, "sites": [["Ni", "2a", 0.75, 0.25, 0], ["Pd", "2c", 0.25, 0.25, 0.3746], ["P", "2c", 0.25, 0.25, 0.7705]], "relaxed_in": "r²SCAN", "starting_structure": "a calculated one from the Alexandria database"}, "ground_state": {"method": "r²SCAN", "program": "our DFT code", "energy_above_hull_meV_per_atom": 32, "magnetic_order": "none"}, "notes_on_the_results": {"notes": ["In 10²¹ V/m², Vzz comes out as −0.24 (asymmetry 0.00) at Pd. That isn't given as a value, since it's what is left of large parts that cancel, on which our codes have disagreed.", "By Löwdin's projections, Ni's d orbitals hold 8.89 electrons, and dxy + dx²−y² − (dxz + dyz)/2 − dz² is −0.03, with z along the axis of Vzz. These counts move charge from anions to cations, so they compare only between sites with like neighbours, and to about 0.03 electron. A positive imbalance makes Vzz more positive, but uneven p orbitals, which aren't counted, often outweigh it.", "At P, a coarser mesh of k-points may change the gradient by up to a quarter, or by 0.04 × 10²¹ V/m² where it is small.", "The remaining notes are on the crystal's structure and ground state.", "Learned potentials relaxed some other structures of this formula and put them higher, and DFT didn't calculate them, so one may still be lower."]}, "run_times": {"this_property": ["Our DFT code, r²SCAN single point with electric field gradients (6 atoms, 5,054 k-points): 11 s on 16 vCPUs (AMD EPYC).", "Our DFT code, r²SCAN single point with electric field gradients (6 atoms, 2,366 k-points): 23 s on 4 vCPUs (Intel Xeon).", "Our DFT code, r²SCAN single point (6 atoms, 1,210 k-points): 14 s on 4 vCPUs (AMD EPYC).", "Together these used 5.4 vCPU-minutes."]}}